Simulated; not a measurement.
{"formula": "CdAsP", "space_group": "I2_12_12_1", "property": "Pockels effect", "method": {"name": "r²SCAN perturbation theory for χ⁽²⁾, the Raman tensors, the Born charges and the vibrations at Γ, in a clamped cell at 0 K and at low optical frequency", "program": "The DFT code, with our own scripts for combining those by Veithen, Gonze and Ghosez's formula", "known_error": "In our tests on three crystals whose gaps in r²SCAN are under 1.5 eV, CdSe's r was 0.9 times the measured one, GaAs's 1.4 times, and CuCl's had the wrong sign."}, "notes": ["r is in Voigt's notation, with x, y and z along a, b and c. Symmetry gives the entries that aren't listed, and all change sign in the inverted crystal.", "Each largest value is over all polarisations of the light and directions of the field. The field's sense, which isn't given, is the one that makes r positive, and its parts' signs follow that.", "A field E changes the refractive index n by −n³rE/2."], "values": {"largest_r_pm_per_V": 0.56, "largest_n3r_pm_per_V": 20.3, "largest_n3r_over_the_permittivity_along_the_field_pm_per_V": 1.19, "of_the_largest_r": {"light_polarised": "at θ = 90° from z and φ = 45° from x", "field": "along c", "electrons_part_pm_per_V": 0.17, "ions_part_pm_per_V": 0.39, "clamped_permittivity_along_the_field": 17.0, "vibrations_that_give_most": [{"frequency_cm-1": 137, "part_pm_per_V": 0.24, "kinetic_energy": "68% on Cd and 23% on As"}, {"frequency_cm-1": 321, "part_pm_per_V": 0.15, "kinetic_energy": "65% on P and 35% on As"}]}, "r_pm_per_V": {"r63": 0.56, "r41": 0.23, "r52": 0.03}, "electrons_parts_pm_per_V": {"r63": 0.17, "r41": 0.19, "r52": 0.15}, "ions_parts_pm_per_V": {"r63": 0.39, "r41": 0.05, "r52": -0.11}, "refractive_indices_for_light_polarised": {"along a": 3.528, "along b": 3.103, "along c": 3.306}}, "structure": {"cell": {"a": 4.594, "b": 7.627, "c": 8.175}, "sites": [["Cd", "4a", 0.1351, 0, 0.25], ["As", "4b", 0.25, 0.5579, 0], ["P", "4c", 0, 0.25, 0.6711]], "relaxed_in": "r²SCAN", "starting_structure": "a calculated one from the Materials Project"}, "ground_state": {"method": "r²SCAN", "program": "dft", "energy_above_hull_meV_per_atom": 30, "magnetic_order": "none"}, "notes_on_the_results": {"notes": ["The electrons' response keeps r²SCAN's own gap, which is about 1.0 eV on its k-mesh, though a mesh can miss the band edges. The cell is clamped, as above its acoustic resonances, so the part that a piezoelectric strain adds is left out.", "The product n³r is largest for about the same light and field as r.", "The ratio of n³r to the clamped permittivity along the field is largest for about the same light and field as r.", "The remaining notes are on the crystal's structure and ground state.", "At its size, the gap in r²SCAN is typically 20 to 40% too narrow, by our tests, and can be under half the real one."]}, "run_times": {"this_property": ["r²SCAN DFPT Raman tensors and χ⁽²⁾ with their ground state (6 atoms, 5×5×5 k-mesh, 12×12×12 k-mesh for the density and further k-points of its own for the field's response): 5.8 min on 16 vCPUs (AMD EPYC).", "r²SCAN DFPT Γ-point phonons, permittivity and Born charges with their ground state (6 atoms, 160 k-points, 640-point k-mesh for the density and further k-points of its own for the field's response): 50 s on 16 vCPUs (AMD EPYC).", "Together these used 1.8 vCPU-hours."]}}